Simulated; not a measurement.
{"formula": "LaPd2P", "space_group": "Cmcm", "property": "orbital make-up of the electronic states", "method": {"name": "r²SCAN, with Löwdin's projections of the states", "program": "our DFT code", "known_error": "In our tests on 61 crystals, our DFT code and VASP agreed within 0.05 eV on a centre and 1 point on a share nine times in ten, but another choice of orbitals often changes a share by 10 to 60% of itself, and typically moves a centre by 0.1 eV, or by 0.3 for an early metal's d and 0.7 for a metal's p."}, "notes": ["Our DFT code projects the states on free atoms' orbitals, made orthogonal by Löwdin's method, and our own script averages over energy, so counts and shares are approximate.", "A shell's centre is the mean energy of the middle 80% of its filled states, over all its element's atoms, and its marks are the means around their 10% and 90% points. Its count includes its share of the bonds, so a formally empty shell has one too.", "Energies are from the Fermi level, and states are counted down to −12 eV, or −17 for La 5d and P 3p. A shell may have gaps between its marks, so its centre is a mean and needn't be a level. Weight in a distant band can pull a mark far out, and the centre too.", "Densities of states are of both spins, and are converged to about 5%, except beside narrow peaks and in dips. Those at the Fermi level are averaged over about 0.1 eV, so beside a steep edge they take in its tail.", "The rest of the states lies in shells that aren't named, such as most elements' outer s, or in no orbital, as between the atoms. Most metals' empty p shells aren't projected on, so their neighbours' counts and shares take in part of that weight.", "The d shell of La is wide enough to take in part of the neighbours' states, so its weight in the filled states and at the Fermi level can be too high.", "The f shell of La is empty in the free atom, so its count is mixed in from other states, and its weight in the filled states and at the Fermi level depends much on the projection."], "values": {"filled_shells": {"La 5d": {"electrons_per_atom": 2.0, "centre_eV": -2.79, "lower_mark_eV": -7.1, "upper_mark_eV": -0.4}, "La 4f": {"electrons_per_atom": 0.2, "centre_eV": -2.19, "lower_mark_eV": -4.9, "upper_mark_eV": -0.2}, "Pd 4d": {"electrons_per_atom": 9.2, "centre_eV": -3.45, "lower_mark_eV": -5.3, "upper_mark_eV": -1.7}, "P 3p": {"electrons_per_atom": 3.6, "centre_eV": -4.15, "lower_mark_eV": -6.0, "upper_mark_eV": -0.6}}, "states_at_the_fermi_level_per_eV_per_atom": 0.66, "mean_states_per_eV_per_atom_in_ranges_from_the_fermi_level": {"−1.5 to 0 eV": 0.53, "−0.3 to 0 eV": 0.63, "0 to 0.3 eV": 0.7, "0 to 1.5 eV": 0.51}, "shares_at_the_fermi_level_percent": {"Pd 4d": 31, "La 5d": 26, "P 3p": 25, "La 4f": 4, "the rest": 13}, "states_at_the_fermi_level_per_eV_per_atom_of_its_element": {"La 5d": 0.69, "La 4f": 0.11, "Pd 4d": 0.4, "P 3p": 0.67}}, "structure": {"cell": {"a": 4.106, "b": 18.438, "c": 4.155}, "sites": [["La", "4c", 0, 0.1089, 0.25], ["Pd", "4c", 0, 0.4529, 0.25], ["Pd", "4c", 0, 0.7522, 0.25], ["P", "4c", 0, 0.3237, 0.25]], "relaxed_in": "r²SCAN", "starting_structure": "a calculated one from the Alexandria database"}, "ground_state": {"method": "r²SCAN", "program": "our DFT code", "energy_above_hull_meV_per_atom": 122, "magnetic_order": "none"}, "notes_on_the_results": {"notes": ["Within 1.5 eV of the Fermi level the density of states, per eV and atom and averaged over about 0.1 eV, is highest (0.76) at −0.65 eV. It stays above half of that from −0.93 to +0.47 eV. Within 1.5 eV of the Fermi level it is lowest (0.30) at −1.05 eV."]}, "run_times": {"this_property": ["Our DFT code, r²SCAN single point with density of states (8 atoms, 9×9×9 k-mesh, 16×16×16 k-mesh for the density of states): 54 s on 16 vCPUs (Intel Xeon)."]}}